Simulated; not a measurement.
{"stack_from_the_bottom_up": "Mo(110) | Sc-terminated ScSi(010)", "subject": "The electrical resistance and the adhesion of a clean, sharp join of two conductors, as at the floor of a via in a chip's wiring.", "series": ["Sharp joins with Mo(110) (what changes is the other conductor, and with it the match of the lattices)", "Sharp joins with Sc-terminated ScSi(010) (what changes is the other conductor, and with it the match of the lattices)"], "method": {"structure": "Plane-wave PAW r²SCAN in our DFT code, at 0 K, with a smooth cutoff centred on 450 eV and no spin–orbit coupling. The slab has 120 atoms and 86 Å², with vacuum beyond it and a dipole correction. Its crystals share one plane lattice, at which each bulk was relaxed along the normal. Each lead's outer planes keep that bulk's spacing, and the upper ones move as one block. The rest was relaxed with 12 k-points in the plane and 0.2 eV of Gaussian smearing, without spin.", "search": "The learned potentials PET-MAD-XS and PET-MAD proposed forms, in 360 relaxations and short anneals. Those varied each crystal's translation and twin, and the number of each lead's atoms at its face (by whole formula units), which come from or go to its bulk. 2 of 2 independent searches ended within 0.01 J/m² of PET-MAD's lowest. r²SCAN relaxed 4 forms, and the lowest that kept both leads' crystals whole is given. The faces, their terminations and orientation, and the repeat were chosen, and not searched. The interfaces were kept sharp, so mixing and reaction weren't tried.", "resistance": "Landauer transmission at zero bias between two semi-infinite perfect crystals, from plane-wave PAW DFT in our DFT code, in r²SCAN, PBEsol and LAK (the meta-GGA of Lebeda, Aschebrock and Kümmel), all on one structure. The junction's potential comes from a slab of 252 atoms, with about 15 Å or more of each crystal, k-points that span 38 Å or more, a Gaussian smearing of 0.1 eV and no search for lower electronic states. Each crystal's potential comes from a bulk run of its own. The plane waves fade out smoothly around 450 eV in r²SCAN, 300 eV in PBEsol and 570 eV in LAK. The conductance per area, G, is averaged over the electrons' energies at 300 K, with the atoms at rest, and is summed over 62 inequivalent k-points in r²SCAN, on a fixed mesh of 12×10. With G₁ and G₂ the perfect crystals' ballistic conductances, the specific resistance is 1/G − (1/G₁ + 1/G₂)/2, a formula that takes the arriving electrons' directions to be randomised. 1 fΩ m² is 10⁻¹⁵ Ω m².", "adhesion": "The work of adhesion parts two materials. A bare lead is left with a perfect, pure face, for which any atoms come from or go to its bulk. Each half keeps the stack's plane lattice, and was shaken and relaxed by r²SCAN, with no search for reconstructions. The energies are single points with 20 k-points and 0.15 eV of smearing, extrapolated to none, each with a search for lower electronic states, which tries other magnetic orders in r²SCAN only. PBEsol and RPBE use r²SCAN's structures, scaled evenly to their own mean volume of the two leads."}, "checks_and_errors": {"resistance": "This method missed its lab check. On sharp joins of 27 pairs of elemental metals, the main method differed from the resistances measured in cold, mostly sputtered multilayers by a factor of 1.8 on average, with 16 too high, and several off by over threefold. A magnet counted by a quarter of the sum of its two spins' resistances. Without the 4 pairs that mix most in those samples the mean factor was 1.6. Where two pairs' measurements differ by over 75%, it ordered them rightly 83% of the time. Through a layer of h-BN it was many orders of magnitude under the one measurement, whose transferred sheet may not have been in clean contact. We found no usable measurement for a conducting liner, a residue or a compound's join. As a second code, SIESTA with TBtrans repeated 88 of our smaller junctions in PBEsol, on the same structures and by the same formula. Of those, 53 had a liner or residue, and 81 were drawn at random. It gave no result on 2 more. It hadn't finished 2 more. Our DFT code's whole resistance differed from SIESTA's by a median 1.9%, and by at most 17%.", "adhesion": "Works of adhesion missed our lab check, on 12 similar pairs, nearly all with Cu. Clean cells at 0 K differed from the measurements, most of which were made hot, by 99% of their size on average (10 too high).", "our_tests_of_these_stacks": "In 12 stacks, longer leads with refined k-points moved the resistance by under 4%, but by 9% through graphene. In eight, denser k-points moved the work by under 1%. Relaxing 4 Å more of each lead moved the work by up to 3%, and the resistance by up to 4% in six joins and by 5, 9 and 21% through three crystalline films. In 12 joins drawn at random, a search of twice the effort from another seed found a form over 0.01 J/m² lower once, by 0.02 J/m². Another orientation can change both values far more. ", "limits": "A real join is often rough, mixed or contaminated. A small repeat has no widely spaced misfit dislocations, and fixes the crystals' orientation and strain."}, "layers_in_r²SCAN": {"lower Mo": {"crystal": "bcc", "surface_cells": 12, "principal_strains_in_the_plane_percent": [1.7, 0.3], "strain_along_the_normal_percent": -0.9}, "upper ScSi": {"crystal": "CrB type", "axes_of_its_indices_A": [4.0, 9.9, 3.7], "surface_cells": 6, "principal_strains_in_the_plane_percent": [-0.3, -1.7], "strain_along_the_normal_percent": 0.4, "least_angle_between_its_closest_rows_and_those_of_the_crystal_below_deg": 0}, "atoms_added_to_the_lower_and_the_upper_lead's_perfect_face": [0, 0]}, "resistance": {"by_method": {"r²SCAN": {"specific_resistance_fOhm_m2": 3.04, "conductance_per_fOhm_m2": 0.2001, "perfect_crystal's_ballistic_conductance_per_fOhm_m2": {"lower Mo": 1.13, "upper ScSi": 0.331}, "percent_of_channels_reflected": {"lower Mo": 82.3, "upper ScSi": 39.5}, "percent_that_must_reflect_for_want_of_a_channel_at_the_same_wavevector_of_this_cell": {"lower Mo": 71.0, "upper ScSi": 0.0}, "change_in_the_resistance_on_every_other_k_point_percent": -4.2}, "PBEsol": {"specific_resistance_fOhm_m2": 2.91, "conductance_per_fOhm_m2": 0.2076, "perfect_crystal's_ballistic_conductance_per_fOhm_m2": {"lower Mo": 1.17, "upper ScSi": 0.338}, "percent_of_channels_reflected": {"lower Mo": 82.3, "upper ScSi": 38.6}, "percent_that_must_reflect_for_want_of_a_channel_at_the_same_wavevector_of_this_cell": {"lower Mo": 71.0, "upper ScSi": 0.0}, "change_in_the_resistance_on_every_other_k_point_percent": -2.5}, "LAK": {"specific_resistance_fOhm_m2": 3.06, "conductance_per_fOhm_m2": 0.1999, "perfect_crystal's_ballistic_conductance_per_fOhm_m2": {"lower Mo": 1.09, "upper ScSi": 0.337}, "percent_of_channels_reflected": {"lower Mo": 81.7, "upper ScSi": 40.7}, "percent_that_must_reflect_for_want_of_a_channel_at_the_same_wavevector_of_this_cell": {"lower Mo": 69.0, "upper ScSi": 0.0}, "change_in_the_resistance_on_every_other_k_point_percent": -5.1}}, "range_across_methods_as_percent_of_their_mean": 4.9, "what_it_adds_to_a_via_of_10_by_10_nm_in_r²SCAN_ohm": 30.4, "specific_resistance_if_the_join_scattered_every_electron_at_random_from_r²SCAN's_leads_fOhm_m2": 1.96}, "adhesion": {"lower Mo | upper ScSi": {"work_of_adhesion_J_m2": {"r²SCAN": 2.56, "PBEsol": 2.84, "RPBE": 2.15}, "work_functions_of_the_parted_faces_in_r²SCAN_eV": {"lower half": 4.47, "upper half": 2.53}}}, "other_low_forms": [{"r²SCAN_energy_over_the_given_form_J_m2": 0.006, "r²SCAN_specific_resistance_fOhm_m2": 2.81}], "with_copper_for_comparison": {"Cu(111) | Mo(110)": {"specific_resistance_fOhm_m2": {"r²SCAN": 1.46, "PBEsol": 1.39, "LAK": 1.53}, "work_of_adhesion_J_m2": {"r²SCAN": 3.58, "PBEsol": 3.82, "RPBE": 2.85}}, "Cu(111) | Sc-terminated ScSi(010)": {"specific_resistance_fOhm_m2": {"r²SCAN": 2.97, "PBEsol": 2.88, "LAK": 2.9}, "work_of_adhesion_J_m2": {"r²SCAN": 1.97, "PBEsol": 2.17, "RPBE": 1.49}}}, "bonds_and_charges_in_r²SCAN": {"lower Mo | upper ScSi": {"spacing_of_the_two_first_layers_A": 2.31, "their_ranges_of_heights_A": [0.32, 0.03], "pairs_of_the_two_materials": {"Mo-Si": {"shortest_A": 2.69, "within_3.07_A": {"per_nm2": 14.0, "mean_A": 2.84}}, "Mo-Sc": {"shortest_A": 2.62, "within_3.48_A": {"per_nm2": 23.3, "mean_A": 2.98}}}, "atoms_at_the_interface": {"lower Mo": {"Mo": {"atoms": 12, "mean_bader_charge_e": -0.13}}, "upper ScSi": {"Sc": {"atoms": 6, "mean_bader_charge_e": 1.4}, "Si": {"atoms": 2, "mean_bader_charge_e": -0.99}}}}, "the leads' deeper relaxed planes": {"lower Mo": {"Mo": {"atoms": 24, "mean_bader_charge_e": 0.02}}, "upper ScSi": {"Si": {"atoms": 12, "mean_bader_charge_e": -1.51}, "Sc": {"atoms": 12, "mean_bader_charge_e": 1.46}}}, "net_bader_charge_e_per_nm2": {"lower Mo": -1.4, "upper ScSi": 1.4}}, "structure": {"about": "The relaxed slab. Its first 24 atoms and its next 24 are perfect crystal, which the lower and the upper lead continue.", "cell_A": [[7.8506, 0.0, 0.0], [0.0, 10.9523, 0.0], [0.0, 0.0, 35.0]], "atoms_A": [["Mo", 5.234, 7.302, 8.708], ["Mo", 0.0, 8.214, 8.708], ["Mo", 2.617, 9.127, 8.708], ["Mo", 5.234, 10.04, 8.708], ["Mo", 0.0, 0.0, 8.708], ["Mo", 2.617, 0.913, 8.708], ["Mo", 5.234, 1.825, 8.708], ["Mo", 0.0, 2.738, 8.708], ["Mo", 2.617, 3.651, 8.708], ["Mo", 5.234, 4.563, 8.708], ["Mo", 0.0, 5.476, 8.708], ["Mo", 2.617, 6.389, 8.708], ["Mo", 6.542, 6.389, 6.5], ["Mo", 1.308, 7.302, 6.5], ["Mo", 3.925, 8.214, 6.5], ["Mo", 6.542, 9.127, 6.5], ["Mo", 1.308, 10.04, 6.5], ["Mo", 3.925, 0.0, 6.5], ["Mo", 6.542, 0.913, 6.5], ["Mo", 1.308, 1.825, 6.5], ["Mo", 3.925, 2.738, 6.5], ["Mo", 6.542, 3.651, 6.5], ["Mo", 1.308, 4.563, 6.5], ["Mo", 3.925, 5.476, 6.5], ["Si", 5.869, 0.443, 24.614], ["Si", 1.943, 0.443, 24.614], ["Si", 5.869, 7.745, 24.614], ["Si", 1.943, 7.745, 24.614], ["Si", 5.869, 4.094, 24.614], ["Si", 1.943, 4.094, 24.614], ["Sc", 7.831, 9.57, 25.205], ["Sc", 3.906, 9.57, 25.205], ["Sc", 7.831, 5.919, 25.205], ["Sc", 3.906, 5.919, 25.205], ["Sc", 7.831, 2.268, 25.205], ["Sc", 3.906, 2.268, 25.205], ["Sc", 5.869, 0.443, 27.392], ["Sc", 1.943, 0.443, 27.392], ["Sc", 5.869, 7.745, 27.392], ["Sc", 1.943, 7.745, 27.392], ["Sc", 5.869, 4.094, 27.392], ["Sc", 1.943, 4.094, 27.392], ["Si", 7.831, 9.57, 27.984], ["Si", 3.906, 9.57, 27.984], ["Si", 7.831, 5.919, 27.984], ["Si", 3.906, 5.919, 27.984], ["Si", 7.831, 2.268, 27.984], ["Si", 3.906, 2.268, 27.984], ["Mo", 1.284, 9.978, 15.305], ["Mo", 3.897, 10.931, 15.355], ["Mo", 6.669, 0.895, 15.198], ["Mo", 1.322, 1.907, 15.271], ["Mo", 3.912, 2.687, 15.506], ["Mo", 6.614, 3.56, 15.229], ["Mo", 1.239, 4.659, 15.226], ["Mo", 3.929, 5.526, 15.506], ["Mo", 6.525, 6.307, 15.272], ["Mo", 1.18, 7.321, 15.186], ["Mo", 3.946, 8.238, 15.357], ["Mo", 6.562, 9.185, 15.308], ["Mo", 2.625, 9.115, 13.136], ["Mo", 5.224, 10.053, 13.138], ["Mo", 0.02, -0.003, 13.105], ["Mo", 2.629, 0.908, 13.151], ["Mo", 5.214, 1.817, 13.136], ["Mo", 0.01, 2.752, 13.099], ["Mo", 2.646, 3.668, 13.152], ["Mo", 5.201, 4.546, 13.153], ["Mo", 7.837, 5.462, 13.097], ["Mo", 2.634, 6.399, 13.133], ["Mo", 5.219, 7.306, 13.152], ["Mo", 7.827, 8.218, 13.103], ["Mo", 3.928, 8.219, 10.926], ["Mo", 6.534, 9.129, 10.916], ["Mo", 1.315, 10.039, 10.916], ["Mo", 3.922, -0.004, 10.926], ["Mo", 6.536, 0.917, 10.919], ["Mo", 1.318, 1.827, 10.918], ["Mo", 3.922, 2.733, 10.931], ["Mo", 6.529, 3.651, 10.918], ["Mo", 1.32, 4.563, 10.918], ["Mo", 3.927, 5.481, 10.931], ["Mo", 6.531, 6.387, 10.918], ["Mo", 1.314, 7.297, 10.918], ["Sc", 2.027, 0.531, 17.611], ["Sc", 5.764, 0.467, 17.627], ["Sc", 2.056, 7.716, 17.624], ["Sc", 5.794, 7.664, 17.612], ["Sc", 2.069, 4.018, 17.63], ["Sc", 5.752, 4.172, 17.631], ["Si", 3.908, 9.571, 17.885], ["Si", 7.838, 9.572, 17.755], ["Si", 3.887, 5.899, 18.174], ["Si", 0.043, 5.891, 17.609], ["Si", 3.937, 2.292, 18.173], ["Si", 7.777, 2.297, 17.603], ["Si", 3.91, 0.421, 19.717], ["Si", 7.816, 0.454, 19.494], ["Si", 3.908, 7.769, 19.718], ["Si", 0.003, 7.736, 19.494], ["Si", 3.91, 4.095, 19.778], ["Si", 7.833, 4.095, 19.525], ["Sc", 5.902, 9.557, 20.232], ["Sc", 1.916, 9.585, 20.229], ["Sc", 5.901, 5.93, 20.278], ["Sc", 1.918, 5.918, 20.266], ["Sc", 5.899, 2.27, 20.267], ["Sc", 1.917, 2.261, 20.276], ["Sc", 3.906, 0.442, 22.435], ["Sc", 7.83, 0.435, 22.38], ["Sc", 3.908, 7.746, 22.436], ["Sc", 7.835, 7.753, 22.381], ["Sc", 3.907, 4.094, 22.472], ["Sc", 7.833, 4.094, 22.384], ["Si", 5.876, 9.57, 23.021], ["Si", 1.938, 9.57, 23.02], ["Si", 5.876, 5.922, 23.034], ["Si", 1.939, 5.922, 23.03], ["Si", 5.875, 2.266, 23.03], ["Si", 1.938, 2.266, 23.033]]}, "run_times": ["r²SCAN relaxation of a bulk crystal, in our DFT code (1 atoms): 4 s on 8 vCPUs (AMD EPYC).", "r²SCAN relaxation of a bulk crystal, in our DFT code (4 atoms): 27 s on 16 vCPUs (Intel Xeon).", "r²SCAN relaxation of the bulk crystals on their common plane lattice, in our DFT code (1 atoms): 29 s on 16 vCPUs (AMD EPYC).", "search for the stack's forms with the learned potentials PET-MAD-XS and PET-MAD, 2 runs (120 atoms): 576 to 666 s each on 16 vCPUs (AMD EPYC, Intel Xeon).", "r²SCAN relaxation of the stack, in our DFT code, 4 runs (118 to 120 atoms): 308 to 691 s each on 16 vCPUs (AMD EPYC, Intel Xeon).", "r²SCAN single point of a strained bulk crystal, in our DFT code (1 atoms): 49 s on 16 vCPUs (Intel Xeon).", "r²SCAN single point, in our DFT code, 2 runs (120 atoms): 64 to 70 s each on one H100.", "r²SCAN relaxation of one of the parted halves, in our DFT code, 2 runs (60 atoms): 148 to 277 s each on 16 vCPUs (Intel Xeon).", "r²SCAN single point, in our DFT code, 2 runs (60 atoms): 523 to 1,117 s each on 16 vCPUs (AMD EPYC, Intel Xeon).", "PBEsol relaxation of a bulk crystal, in our DFT code (1 atoms): 6 s on 8 vCPUs (AMD EPYC).", "PBEsol relaxation of a bulk crystal, in our DFT code (4 atoms): 36 s on 16 vCPUs (Intel Xeon).", "PBEsol single point, in our DFT code, 2 runs (60 atoms): 237 to 689 s each on 16 vCPUs (AMD EPYC, Intel Xeon).", "RPBE relaxation of a bulk crystal, in our DFT code (1 atoms): 6 s on 8 vCPUs (AMD EPYC).", "RPBE relaxation of a bulk crystal, in our DFT code (4 atoms): 46 s on 16 vCPUs (Intel Xeon).", "RPBE single point, in our DFT code, 2 runs (60 atoms): 307 to 890 s each on 16 vCPUs (Intel Xeon, Intel Xeon 6975P-C).", "PBEsol single point, in our DFT code (120 atoms): 30 s on one H100.", "RPBE single point, in our DFT code (120 atoms): 40 s on one H100.", "r²SCAN transmission in our DFT code, 2 runs (252 atoms): 113 to 130 s each on one H100.", "PBEsol transmission in our DFT code (252 atoms): 94 s on one H100.", "LAK transmission in our DFT code (252 atoms): 154 s on one H100."]}